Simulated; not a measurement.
{"formula": "Tb5O4(SeO3)2Cl3", "space_group": "C2/m", "property": "barrier to an ion's migration", "of": {"ion": "Cl", "charge": -1, "mechanism": "interstitial", "path": "the easiest"}, "method": {"name": "r²SCAN in a supercell, on paths from nudged elastic bands in the learned potential PET-OMat", "program": "Our DFT code, with UPET 0.3.1 and ASE 3.30 for the paths", "known_error": "For insulators' own interstitials we have compared only four barriers with measurements, and plain r²SCAN was 0.2 to 0.4 eV too low for F in three fluorites, and 0.06 for Ag in AgBr."}, "notes": ["The barrier is the least energy, above the lowest form of one isolated interstitial, at which the hops that were found join into an endless path. The energy to make the interstitial, its binding to other defects, and zero-point motion are left out.", "The supercell has 60 atoms and repeats every 9.8 Å, with the crystal's lattice held. The interstitial is made by adding Cl⁻, against a uniform background charge, so no polaron goes with it.", "The potential's own figures and the hops' lengths come from structures that the learned potential PET-OMat relaxed and DFT didn't. The potential was trained on PBE, and has no notion of charge.", "The limiting hop is that of DFT's path, and needn't be the one that sets the potential's own barrier.", "Within one search, any second potential only recalculates the energies, with no atom moved, and its figures aren't given here.", "An element's sites are numbered in the order in which the structure lists them.", "The search follows a limited number of forms and hops, and can miss a lower path.", "Fixed settings of the search for hops, unless a run says otherwise: BFGS relaxes the defect's forms to 0.015 eV/Å or for 150 steps, whichever comes first. Each hop is first relaxed halfway along, in up to 5 of the roomiest ways past the atoms in between. Only hops that may bear on a barrier, and a few more, get a band, by one of those ways. Another way gets one only if its middle lies below that band's top, so a lower way can be missed. A band starts with 5 to 9 images between its ends, and has springs of 1 eV/Å² and the improved tangent. FIRE moves it to 0.3 eV/Å or for 25 steps, and then, with its top image climbing and looser limits for the others, to 0.04 eV/Å or for 80 steps. A band that passes a resting place is split there. A top image that hasn't settled is then moved on its own, by BFGS. A hop is given up if its ends relax to other places, if over 0.12 eV/Å is left on its top image, or if an atom jumps over 2.2 Å between images. In a larger cell BFGS relaxes each form and saddle to 0.01 eV/Å or for 110 steps, with a saddle kept from moving along its unstable mode, or along its band if none is found. It counts as lost there if its fastest atom's distance to one of its 4 nearest neighbours changes by over 0.3 Å. Any band still running 120 minutes into the search is stopped, and so is any relaxation at 180 minutes.", "Fixed settings of the denser bands in PET-OMat: up to 12 hops that still have no saddle, and may decide the easiest path or the barrier that was asked for, get such bands from two starts, and keep the lower. Those have 7 to 35 images between their ends, whatever number the run has set, and springs of 5 eV/Å². FIRE moves them whole for up to 250 steps, and only then do their top images climb, by BFGS. They are given up 220 minutes into the search, and in this potential the search's other two limits on time are 180 minutes longer than usual.", "Fixed settings of DFT's correction of a hop: it takes up to 10 quasi-Newton steps, which start from the potential's force constants and move no atom over 0.2 Å. They end once the next is predicted to change the energy by under 0.02 eV, or 0.06 after the last that is allowed, and that change is added. A saddle whose first forces reach 0.15 eV/Å (rms) is also tested by a step off it, if any step is left.", "The remaining notes are on the crystal's structure and ground state.", "Tb is calculated as trivalent, with its 4f electrons held in the core, so their moment and levels are left out. Its PAW file is pslibrary's, regenerated with an added f projector that was set by agreement with VASP.", "Tb's filled 4f level can really lie above the anions' bands, and narrow the gap greatly.", "The gap in r²SCAN is usually too narrow, unless a real 4f level lies inside it."], "caution": "Some of these results are doubtful; see the notes after them.", "values": {"barrier_eV": 0.73, "path_crosses_the_crystal": "along b", "hops_calculated_in_DFT": [{"between": "two like forms of the interstitial", "atoms_move_by_Å": [3.26, 3.23, 1.55, 1.55], "saddle_above_the_lowest_form_eV": 0.73}, {"between": "two like forms of the interstitial", "atoms_move_by_Å": [3.23, 2.87, 1.55, 1.55], "saddle_above_the_lowest_form_eV": 0.99}], "neighbours_of_the_ion_that_moves_farthest": {"at_the_limiting_saddle": "1 Tb at 2.61 Å and 1 O at 2.81 Å", "nearest_other_atom_there": "Se at 2.86 Å", "nearest_Tb_there_had_they_not_moved": "2.57 Å", "nearest_Tb_when_it_is_on_its_lattice_site": "3 at 2.83 to 3.06 Å"}, "by_the_learned_potential_alone": {"barrier_without_size_correction_eV": null, "energies_along_the_limiting_hop_without_size_correction_eV": [0.0, 0.18, 0.44, 0.66, 0.75, 0.69, 0.47, 0.2, 0.0], "limiting_hop_bows_by_Å": 0.7}}, "structure": {"cell": {"a": 12.186, "b": 5.455, "c": 9.811, "beta": 90.62}, "sites": [["Tb", "2a", 0, 0, 0], ["Tb", "4i", 0.2876, 0, 0.8961], ["Tb", "4i", 0.4012, 0, 0.235], ["Se", "4i", 0.0923, 0, 0.3159], ["Cl", "2d", 0, 0.5, 0.5], ["Cl", "4i", 0.1641, 0, 0.6497], ["O", "4i", 0.2257, 0, 0.2843], ["O", "8j", 0.0563, 0.2375, 0.2048], ["O", "8j", 0.1441, 0.2543, 0.9408]], "relaxed_in": "r²SCAN", "starting_structure": "a calculated one from the Materials Project"}, "ground_state": {"method": "r²SCAN", "program": "our DFT code", "energy_above_hull_meV_per_atom": 1, "magnetic_order_without_4f_moments": "none"}, "notes_on_the_results": {"notes": ["As the potential relaxes it in this supercell, without DFT, the interstitial is a pair of Cl atoms 3.09 Å apart, in place of one on a site of Cl1.", "The barrier isn't corrected for the strain between the defect and its periodic copies, which is often worth 0.1 eV. The potential's correction, from a cell of 300 atoms (15.7 Å), wasn't applied, since its energies shift there against each other by up to 0.24 eV, which is more than strain would explain, so the cell's size may matter more than usual. With the larger cell's energies, the potential's own barrier would go from 0.71 to 0.51 eV. No elastic band was run there, and its forms and saddles were only relaxed again, so one of them may have turned into another.", "On the potential's interstitial and saddle, r²SCAN found forces of 0.15 eV/Å (rms). Relaxing them in r²SCAN moved atoms by up to 0.20 Å. That took 1 step for the interstitial and 1 step for the saddle.", "Of 4 candidate hops, the potential has a finished band for each. With no correction for the cell's size, it has the limiting hop's top at 0.75 eV. The lowest hop that this calculation left to the potential is one in which 3 atoms move together, by 4.10, 1.55 and 1.55 Å, with its top at 0.97 eV.", "No barrier is given for all three directions, since the search in the learned potential failed to reach the saddle of a hop that may decide the barrier.", "The potential's own barrier has no value, since the top of a hop that may decide the barrier changes from 0.75 to 0.51 eV between supercells of 60 and 300 atoms. Taken as they stand, its energies give 0.71 eV in this supercell."]}, "run_times": {"this_property": ["The learned potential PET-OMat, relaxations and nudged elastic bands for an interstitial's hops, then single points of the smaller cell in MACE-MPA-0 (61 atoms, at least 4 paths, minima and saddles relaxed again with 301 atoms): 15 min on 16 vCPUs (AMD EPYC).", "The learned potential PET-OMat, finite-difference Hessian to precondition DFT's steps, 3 runs (61 atoms): 32 to 33 s each on 4 vCPUs (Intel Xeon), summing to 98 s.", "Our DFT code, r²SCAN single point, 7 runs (61 atoms, 1 k-point, charged cell): 18 to 21 s each on 4 vCPUs (AMD EPYC), summing to 2.3 min.", "Together these used 4.3 vCPU-hours."]}}